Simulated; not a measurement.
{"formula": "BaLu2O4", "space_group": "Pnma", "property": "lattice thermal conductivity", "of": {"temperature_K": 300}, "method": {"name": "the phonons' Boltzmann equation with three-phonon, four-phonon and isotope scattering, and wave-like tunnelling between branches, on forces from r²SCAN", "program": "The DFT code, phono3py 4.13 and FourPhonon 1.3, with our own scripts for the force constants", "known_error": "In our test of r²SCAN near 300 K on 44 crystals that are bonded in three dimensions, it lay typically 13% above single crystals' measured values and 50% above polycrystals', and one in ten was off by a factor of 2."}, "notes": ["The crystal is taken as perfectly ordered, and any mixing of its elements on one kind of site, as in a solid solution, would usually lower the conductivity, and greatly if their masses differ widely.", "The conductivity is a mean over directions, for the perfect lattice as it is at 0 K, whether or not that survives to this temperature.", "The force constants were fitted to the forces in 50 randomly displaced supercells, with Born charges found by perturbation theory with r²SCAN.", "The strongest bonds set the cubic forces' share, which says little of a loosely held atom.", "The carriers' medians are weighted by the heat that each mode carries, and that of the free path needn't be the product of the other two. These medians follow whichever modes still carry the heat, so more scattering can raise them.", "The carriers' speed along a direction is only its part that way, and the figures that name no direction are of the mean.", "Branches are counted from the lowest at each wavevector.", "The phonons' mesh has 195 wavevectors, and a listed mode's share of the heat is that of all its equivalent wavevectors together. The modes nearest Γ also stand for the longer waves that the mesh misses, so their shares, and those of the lowest frequencies, depend on the mesh.", "Tunnelling between branches is in the conductivity, and is left out of the shares of the heat and of the medians.", "The grains' walls are taken to scatter every phonon. The values by axis within one grain have the bulk crystal's tunnelling.", "An element's sites are numbered in the order in which the structure lists them.", "Wavevectors q are in the reciprocal axes of the conventional cell.", "The remaining notes are on the crystal's structure and ground state.", "The gap in r²SCAN is typically 20 to 30% too narrow, by our tests."], "caution": "The crystal's structure or ground state is in some doubt; see the notes after the results.", "structure": {"cell": {"a": 10.299, "b": 3.379, "c": 11.93}, "sites": [["Ba", "4c", 0.2463, 0.25, 0.1499], ["Lu", "4c", 0.0724, 0.25, 0.3897], ["Lu", "4c", 0.0782, 0.25, 0.8921], ["O", "4c", 0.07, 0.25, 0.5738], ["O", "4c", 0.2908, 0.25, 0.8461], ["O", "4c", 0.3866, 0.25, 0.5179], ["O", "4c", 0.4804, 0.25, 0.2825]], "relaxed_in": "r²SCAN", "starting_structure": "a calculated one from the Materials Project"}, "values": {"conductivity_W_per_m_K": 7.0, "conductivity_by_axis_W_per_m_K": {"a": 5.3, "b": 11, "c": 4.7}, "isotopically_pure_conductivity_W_per_m_K": 7.0, "conductivity_in_100_nm_grains_W_per_m_K": 4.6, "conductivity_by_axis_within_one_100_nm_grain_W_per_m_K": {"a": 3.3, "b": 7.7, "c": 2.8}, "frequency_below_which_heat_is_carried_in_100_nm_grains_cm-1": {"50%": 84, "90%": 147}, "percent_of_heat_by_the_lowest_three_branches_in_100_nm_grains": 31, "lattice_thermal_diffusivity_mm2_per_s": 3.0, "isochoric_heat_capacity_MJ_per_m3_K": 2.37, "heat_carriers": {"median_free_path_nm": 41, "median_speed_km_per_s": 2.5, "median_lifetime_ps": 15, "percent_of_heat_capacity_that_carries_half_the_heat": 1.1}, "heat_carriers_along_the_best_direction": {"median_speed_km_per_s": 2.0, "median_lifetime_ps": 8.4, "percent_of_heat_capacity_that_carries_half_the_heat": 1.7}, "heat_carriers_along_the_worst_direction": {"median_speed_km_per_s": 2.1, "median_lifetime_ps": 23, "percent_of_heat_capacity_that_carries_half_the_heat": 0.27}, "frequency_below_which_heat_is_carried_cm-1": {"50%": 60, "90%": 136}, "percent_of_heat_by_frequency_cm-1": {"0 to 40": 25, "40 to 60": 27, "60 to 80": 11, "80 to 100": 9, "100 to 120": 10, "120 to 140": 9, "140 to 160": 3, "160 to 180": 2, "over 180": 3}, "percent_of_heat_by_branch": {"1": 15, "2": 19, "3": 12, "4": 5, "5": 6, "6": 2, "7 to 84": 40}, "modes_that_carry_the_most_heat": [{"branch": 3, "at": "q = (0, 1/13, 0)", "equivalent_wavevectors": 2, "frequency_cm-1": 43, "speed_km_per_s": 5.5, "lifetime_ps": 53, "percent_of_heat": 4.3}, {"branch": 3, "at": "q = (1/5, 1/13, 0)", "equivalent_wavevectors": 4, "frequency_cm-1": 50, "speed_km_per_s": 5.0, "lifetime_ps": 27, "percent_of_heat": 3.0}, {"branch": 2, "at": "q = (1/5, 1/13, 1/3)", "equivalent_wavevectors": 8, "frequency_cm-1": 41, "speed_km_per_s": 2.9, "lifetime_ps": 36, "percent_of_heat": 2.7}, {"branch": 3, "at": "q = (1/5, 0, 0)", "equivalent_wavevectors": 2, "frequency_cm-1": 32, "speed_km_per_s": 4.8, "lifetime_ps": 51, "percent_of_heat": 2.6}, {"branch": 2, "at": "q = (1/5, 1/13, 0)", "equivalent_wavevectors": 4, "frequency_cm-1": 31, "speed_km_per_s": 3.0, "lifetime_ps": 53, "percent_of_heat": 2.2}, {"branch": 5, "at": "q = (0, 1/13, 1/3)", "equivalent_wavevectors": 4, "frequency_cm-1": 60, "speed_km_per_s": 4.3, "lifetime_ps": 20, "percent_of_heat": 2.0}, {"branch": 2, "at": "q = (0, 1/13, 1/3)", "equivalent_wavevectors": 4, "frequency_cm-1": 35, "speed_km_per_s": 2.8, "lifetime_ps": 47, "percent_of_heat": 1.9}, {"branch": 2, "at": "q = (0, 0, 1/3)", "equivalent_wavevectors": 2, "frequency_cm-1": 26, "speed_km_per_s": 2.7, "lifetime_ps": 68, "percent_of_heat": 1.9}], "heat_capacity_weighted_anharmonic_linewidth_percent_of_frequency": 2.1, "cubic_forces_at_classical_thermal_displacements_percent_of_harmonic": 15, "four_phonon_percent_of_heat_carrying_phonons_scattering": 4, "tunnelling_percent_of_conductivity": 6}, "ground_state": {"method": "r²SCAN", "program": "dft", "energy_above_hull_meV_per_atom": 0, "magnetic_order": "none"}, "notes_on_the_results": {"notes": ["The conductivity would be 5% higher without four-phonon scattering, and 1% lower in the relaxation-time approximation.", "Our own correction for the longest sound waves, which phono3py's mesh samples poorly, gives 14% of the conductivity.", "Tunnelling isn't calculated again for the mean values without four-phonon scattering, with one isotope of each element and in grains, but is held at 0.39 W/(m K).", "By the fitted force constants, the lowest optical mode at Γ is 51 cm⁻¹, moving the atoms mostly along b, with 65% of its kinetic energy on Lu (63% on Lu1) and 29% on Ba; and the lowest mode of the waves that double the cell, at q = (0, 0, 1/2), is 36 cm⁻¹, moving the atoms mostly along b, with 63% of its kinetic energy on Lu (37% on Lu1 and 26% on Lu2) and 28% on Ba. Under 40 cm⁻¹ the fit can be off by tens of cm⁻¹, and can hide a weak instability.", "A separate calculation of its harmonic spectrum, by frozen waves, found no imaginary mode at its own wavevectors.", "The remaining notes are on the crystal's structure and ground state.", "Learned potentials relaxed some other structures of this formula and put them higher, and DFT didn't calculate them, so one may still be lower."]}, "run_times": {"this_property": ["Drawing of randomly displaced supercells: 2 s on 4 vCPUs (AMD EPYC).", "r²SCAN single point, 54 runs: from 13 s (140 atoms, 1 k-point) to 51 s (140 atoms, 4 k-points) on 16 vCPUs (AMD EPYC), summing to 20 min.", "r²SCAN DFPT permittivity and Born charges with their ground state (28 atoms, 24 k-points, further k-points of its own for the field's response): 2.8 min on 4 vCPUs (Intel Xeon 6975P-C).", "phono3py and FourPhonon, phonon Boltzmann transport with three-phonon scattering and randomly sampled four-phonon processes, after a fit of force constants to given forces (28 atoms, 195 three-phonon q-points): 7.2 min on 16 vCPUs (AMD EPYC).", "Together these used 7.4 vCPU-hours."]}}